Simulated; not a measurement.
{"formula": "Y2Pd4Au3", "space_group": "C2/m", "property": "Bader charges", "method": {"name": "r²SCAN, with Bader's analysis of the density", "program": "our DFT code", "known_error": "In our tests on over 100 crystals, our DFT code's and VASP's mean charges of an element differed by 0.01 e in the median, and by about 0.3 e at most, in perchlorates, where our DFT code's match a calculation with all the electrons."}, "notes": ["Sites are numbered by element in the order of the structure's list, and are given only where an element's atoms differ by 0.05 e or more.", "A Bader charge is not an oxidation state: in a salt it's usually smaller, and in an alloy it also counts how the atoms share the space.", "Our own script averages the atoms' charges, and gives any maximum of the density on a bond between two like atoms of a non-metal or metalloid to those atoms.", "Electrons between the atoms, as in an electride, count as an atom's unless the density has a maximum there.", "The values leave out spin–orbit coupling."], "values": {"mean_charges_e": {"Y": 1.81, "Pd": -0.46, "Au": -0.59}, "charges_of_unlike_sites_e": {"Pd1": -0.43, "Pd2": -0.5}, "mean_basin_volumes_Å3": {"Y": 13.9, "Pd": 18.9, "Au": 21.1}}, "structure": {"cell": {"a": 8.602, "b": 4.567, "c": 8.481, "beta": 88.89}, "sites": [["Y", "4i", 0.376, 0, 0.233], ["Pd", "4i", 0.0505, 0, 0.3356], ["Pd", "4i", 0.3148, 0, 0.91], ["Au", "2a", 0, 0, 0], ["Au", "4i", 0.2835, 0, 0.5847]], "relaxed_in": "r²SCAN", "starting_structure": "a calculated one from the Alexandria database"}, "ground_state": {"method": "r²SCAN", "program": "our DFT code", "energy_above_hull_meV_per_atom": 86, "magnetic_order": "none"}, "run_times": {"this_property": ["Our DFT code, r²SCAN single point with Bader charges (9 atoms, 540 k-points): 11 s on 16 vCPUs (Intel Xeon)."]}}